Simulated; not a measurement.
{"formula": "CsLiZrS3", "space_group": "Cmcm", "property": "Bader charges", "method": {"name": "r²SCAN, with Bader's analysis of the density", "program": "our DFT code", "known_error": "In our tests on over 100 crystals, our DFT code's and VASP's mean charges of an element differed by 0.01 e in the median, and by about 0.3 e at most, in perchlorates, where our DFT code's match a calculation with all the electrons."}, "notes": ["Sites are numbered by element in the order of the structure's list, and are given only where an element's atoms differ by 0.05 e or more.", "A Bader charge is not an oxidation state: in a salt it's usually smaller, and in an alloy it also counts how the atoms share the space.", "Our own script averages the atoms' charges, and gives any maximum of the density on a bond between two like atoms of a non-metal or metalloid to those atoms.", "The remaining notes are on the crystal's structure and ground state.", "The gap in r²SCAN is typically 20 to 30% too narrow, by our tests."], "values": {"mean_charges_e": {"Cs": 0.83, "Li": 0.86, "Zr": 2.22, "S": -1.3}, "charges_of_unlike_sites_e": {"S1": -1.34, "S2": -1.28}, "mean_basin_volumes_Å3": {"Cs": 35.9, "Li": 3.2, "Zr": 12.8, "S": 32.0}}, "structure": {"cell": {"a": 3.846, "b": 15.249, "c": 10.089}, "sites": [["Cs", "4c", 0, 0.2626, 0.25], ["Li", "4c", 0, 0.5418, 0.25], ["Zr", "4a", 0, 0, 0], ["S", "4c", 0, 0.9555, 0.25], ["S", "8f", 0, 0.3891, 0.5433]], "relaxed_in": "r²SCAN", "starting_structure": "a calculated one, made by putting other elements into a structure from the Materials Project or the Crystallography Open Database and relaxing it with the learned potential PET-OMat"}, "ground_state": {"method": "r²SCAN", "program": "our DFT code", "energy_above_hull_meV_per_atom": 7, "magnetic_order": "none"}, "run_times": {"this_property": ["Our DFT code, r²SCAN single point with Bader charges (12 atoms, 144 k-points): 35 s on 4 vCPUs (Intel Xeon)."]}}